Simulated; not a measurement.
{"formula": "Y8Rh3Pt2", "space_group": "Cmmm", "property": "plasma frequency and Fermi velocity", "method": {"name": "r²SCAN", "program": "The DFT code and BoltzTraP2 26.3.1", "known_error": "In our tests on 28 metals, its plasma frequencies missed the measured ones by 13% in the median and were mostly too high, most of all in the magnets Fe and FeSn, at 1.7 and 2.6 times the measured."}, "notes": ["BoltzTraP2 interpolated the bands from 844 irreducible k-points. The sums over the Fermi surface are at 300 K, without spin–orbit coupling. The plasma frequency is Drude's, unscreened. All electrons are taken to have one mean free path λ, which isn't calculated. Correlations that make electrons heavier are left out."], "values": {"plasma_frequency_eV": 3.33, "rms_fermi_velocity_1e5_m_per_s": 3.43, "resistivity_times_mean_free_path_1e-16_ohm_m2": 17.0, "lowest_plasma_frequency_eV": 2.9, "highest_plasma_frequency_eV": 3.62, "resistivity_times_mean_free_path_along_best_axis_1e-16_ohm_m2": 14.5, "resistivity_times_mean_free_path_along_worst_axis_1e-16_ohm_m2": 21.6}, "structure": {"cell": {"a": 9.776, "b": 13.674, "c": 4.799}, "sites": [["Y", "4i", 0, 0.1225, 0], ["Y", "4i", 0, 0.3761, 0], ["Y", "8q", 0.2492, 0.377, 0.5], ["Rh", "2c", 0.5, 0, 0.5], ["Rh", "4g", 0.2517, 0, 0], ["Pt", "4j", 0, 0.2488, 0.5]], "relaxed_in": "r²SCAN", "starting_structure": "a calculated one from the Alexandria database"}, "ground_state": {"method": "r²SCAN", "program": "dft", "energy_above_hull_meV_per_atom": 55, "magnetic_order": "none"}, "notes_on_the_results": {"notes": ["The plasma frequency is 3.62 eV along a, 3.44 along c and 2.90 along b, with a root mean square of 3.33. On their own k-mesh, these sums have 0.89 states per eV and atom at the Fermi level.", "The resistivity times λ is 14.5 × 10⁻¹⁶ Ω m² along a, 16.2 along c and 21.6 along b, with a harmonic mean of 17.0."]}, "run_times": {"this_property": ["r²SCAN single point with band energies, 7 runs (13 atoms, 128 k-points): from 8 s (bands at 48 k-points) to 63 s (bands at 844 k-points) on 16 vCPUs, summing to 2.5 min.", "BoltzTraP2, band interpolation and Boltzmann transport, 4 runs (13 atoms): from 3 s (7 bands, 48 irreducible k-points) to 5 s (8 bands, 844 irreducible k-points) on 4 vCPUs (AMD EPYC), summing to 14 s.", "Together these used 41 vCPU-minutes."]}}